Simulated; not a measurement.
{"formula": "LaZr2F11", "space_group": "Ibam", "property": "surface energy and band edges", "of": {"face": "(1 0 1)", "terminations": ["F (out of ZrF2), with F at 0.63 Å, F at 1.54 Å, ZrF (out of ZrF2) at 1.69 Å and LaF2 at 2.43 Å beneath it as cut", "F (out of ZrF2), with F at 0.63 Å, F at 0.83 Å, F at 1.54 Å, ZrF (out of ZrF2) at 1.69 Å and LaF2 at 2.43 Å beneath it as cut"]}, "method": {"name": "r²SCAN on a slab", "program": "dft"}, "notes": ["The cut isn't flat, but goes round some atoms.", "The cut breaks 5.8 La–F (2.42 to 2.43 Å) and 4.3 Zr–F (2.10 to 2.11 Å) bonds per nm², for the two new faces together.", "The slab's two sides differ, so its energy and stress are their means, and any pair of numbers is in the order of the terminations.", "The slab is bare and stoichiometric. A learned potential (PET-OMat) chose its cut.", "The remaining notes are on the crystal's structure and ground state.", "The gap of a halide in r²SCAN is typically 25 to 35% too narrow, by our tests."], "caution": "Some of these results are doubtful; see the notes after them.", "structure": {"cell": {"a": 7.811, "b": 10.144, "c": 11.139}, "sites": [["La", "4a", 0, 0, 0.25], ["Zr", "8j", 0.1317, 0.3195, 0], ["F", "4d", 0.5, 0, 0], ["F", "8j", 0.1306, 0.7197, 0], ["F", "16k", 0.1027, 0.1869, 0.1353], ["F", "16k", 0.2371, 0.0772, 0.3725]], "relaxed_in": "r²SCAN", "starting_structure": "a calculated one from the Materials Project", "slab": {"atoms": 84, "thickness_A": 19.2, "surface_cell": {"a": 8.48, "b": 8.48, "gamma": 106.6}}}, "values": {"mean_surface_energy_J_per_m2": null, "ionisation_energy_eV": null, "electron_affinity_eV": null}, "ground_state": {"method": "r²SCAN", "program": "dft", "energy_above_hull_meV_per_atom": 11, "magnetic_order": "none"}, "notes_on_the_results": {"notes": ["As cut, the slab has an electric field inside, from a polar cut or from charge that passes between its sides, and it wasn't relaxed. Another termination of this face needn't have one. Such a field tilts a slab's levels, and makes its energy depend on its thickness. So its figures are unreliable, and none is given as a value."], "on_the_method": {"known_error": "None applies, since it gives no value."}}, "run_times": {"this_property": ["The learned potential PET-OMat, first guess at the structure, which DFT may not use (28 atoms): 9 s on 4 vCPUs (AMD EPYC).", "The learned potential PET-OMat, screening and relaxations of candidate slabs, 5 runs: from 4.2 min (at most 128 atoms, 1 face) to 17 min (at most 128 atoms, 13 faces) on 16 vCPUs (AMD EPYC), summing to 41 min.", "r²SCAN relaxation in a fixed cell, 4 runs (4 k-points, cell with vacuum): from 45 s (84 atoms, 8 steps) to 1.7 min (112 atoms, 10 steps) on 16 vCPUs (AMD EPYC), summing to 5.3 min.", "r²SCAN single point, 13 runs: from 13 s (28 atoms, 28 k-points) to 9.3 min (84 atoms, 49 k-points, cell with vacuum) on 16 vCPUs (AMD EPYC), summing to 26 min.", "r²SCAN single point, 3 runs (28 atoms, 36 k-points): 18 to 35 s each on 4 vCPUs (AMD EPYC), summing to 77 s.", "r²SCAN single point with band energies (140 atoms, 4 k-points, bands at 12 k-points, cell with vacuum): 1.9 min on 16 vCPUs (AMD EPYC).", "r²SCAN single point with band energies, 2 runs (28 atoms, bands at 1 k-point): 12 s (16 k-points) and 14 s (3×3×3 k-mesh) on 4 vCPUs (AMD EPYC).", "HSE06 single point with band energies (28 atoms, 16 k-points, bands at 1 k-point): 20 s on 16 vCPUs (AMD EPYC).", "HSE06 single point (84 atoms, 4 k-points, cell with vacuum): 2.4 min on 16 vCPUs (AMD EPYC).", "Together these used 21 vCPU-hours.", "These runs were for 5 cuts of its faces together."]}}